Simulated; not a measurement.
{"formula": "Sr2PbCl6", "space_group": "P4_2/mnm", "property": "refractive index and optical absorption", "method": {"name": "r²SCAN+rVV10 by independent particles, moved to HSE06's gap, without excitons, local fields, phonons or spin–orbit coupling", "program": "dft", "known_error": "In our tests on 54 crystals with direct gaps over 1.2 eV, it missed the refractive index measured below the gap by 3% on average, while Abbe numbers were about a quarter too high, and absorption near the edge was often only half the measured."}, "notes": ["If p, d or f levels of Pb form a band edge, spin–orbit coupling mixes them, which can shrink the spread between polarisations.", "The onsets share the error of HSE06's gap. In our tests on ten halides of Tl or Pb, HSE06 without spin–orbit coupling missed the measured gap by 0.3 eV on average, either way.", "In our tests on five halides of Tl or Pb, HSE06's gap with the coupling was 0.4 to 1.0 eV narrower than the measured one.", "The remaining notes are on the crystal's structure and ground state.", "Without spin–orbit coupling, the gap in r²SCAN+rVV10 of a halide of Tl or Pb is typically about 10% too narrow.", "With spin–orbit coupling a gap in r²SCAN+rVV10 is usually too narrow, so it needn't be nearer the real one than the gap without."], "caution": "Some of these results are doubtful; see the notes after them.", "structure": {"cell": {"a": 6.668, "c": 13.355}, "sites": [["Sr", "4e", 0, 0, 0.3332], ["Pb", "2a", 0, 0, 0], ["Cl", "4f", 0.3049, 0.3049, 0], ["Cl", "8j", 0.3046, 0.3046, 0.333]], "relaxed_in": "r²SCAN+rVV10", "starting_structure": "a calculated one from the Alexandria database"}, "values": {"refractive_index_at_long_wavelengths": 1.73, "electronic_permittivity": 3.01, "refractive_index_at_589_nm": 1.77, "refractive_index_at_589_nm_by_polarisation": {"across c": 1.75, "along c": 1.8}, "birefringence_at_long_wavelengths": 0.042, "birefringence_at_589_nm": 0.045, "abbe_number": 30, "onset_of_direct_absorption_at_1_per_μm_eV": 5.58, "onset_above_band_gap_eV": 0.0, "onset_of_direct_absorption_at_10_per_μm_eV": 5.59, "direct_absorption_at_589_nm_per_μm": 0, "efficiency_of_an_ideal_solar_cell_0.5_μm_thick_by_direct_absorption_percent": 0.0}, "ground_state": {"method": "r²SCAN+rVV10", "program": "dft", "energy_above_hull_meV_per_atom": 82, "magnetic_order": "none"}, "notes_on_the_results": {"notes": ["Every transition is moved up by 0.60 eV, which makes the least direct gap 5.58 eV, as in HSE06. That is also its band gap.", "The transition across r²SCAN+rVV10's least direct gap, at R, is allowed: its Kane energy 2|p|²/m is 1.71 eV, as a mean over polarisations (2.6 across c and 0.02 along c). Several states lie at each end, and the Kane energy is summed over those at one end.", "Some polarisation reaches 1 per μm at 5.58 eV, and at 5.67 eV all of them do, a spread of 0.10 eV. By axis, it is first reached at 5.58 eV across c and 5.67 eV along c.", "Up to 13 eV, the mean ε₂, smoothed by 0.1 eV, has 6 peaks, of which the lowest in energy and the most prominent are 3.3 at 5.9 eV, 4.7 at 7.1 eV, 3.3 at 11.1 eV and 3.3 at 12.1 eV.", "Spin–orbit coupling, which is left out, narrows the least direct gap by 0.93 eV, and may move the onsets by as much."]}, "run_times": {"this_property": ["HSE06 single point with band energies (18 atoms, 8 k-points, bands at 6 k-points): 30 s on 16 vCPUs (Intel Xeon).", "r²SCAN+rVV10 single point with independent-particle optics (18 atoms, 36 k-points, 18-point k-mesh for the optics, 198 bands, k·p interpolation between the k-points): 1.7 min on 4 vCPUs (Intel Xeon).", "r²SCAN+rVV10 single point with independent-particle optics (18 atoms, 36 k-points, 1 k-point for the optics, 75 empty bands): 52 s on 4 vCPUs (Intel Xeon).", "Together these used 18 vCPU-minutes."]}}